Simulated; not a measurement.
{"formula": "C18H6F18N2", "space_group": "P-1", "property": "band gap", "method": {"name": "HSE06, without phonons or spin–orbit coupling, but for the values that name the coupling", "program": "dft", "known_error": ""}, "notes": ["Coordinates of k are in the reciprocal axes of the conventional cell."], "structure": {"cell": {"a": 4.883, "b": 5.146, "c": 18.277, "alpha": 84.16, "beta": 86.94, "gamma": 92.07}, "sites": [["C", "2i", 0.0072, 0.4175, 0.3649], ["C", "2i", 0.0348, 0.748, 0.5703], ["C", "2i", 0.138, 0.1995, 0.7178], ["C", "2i", 0.1698, 0.3787, 0.6472], ["C", "2i", 0.2041, 0.3421, 0.7862], ["C", "2i", 0.197, 0.3055, 0.9291], ["C", "2i", 0.232, 0.161, 0.8588], ["C", "2i", 0.3744, 0.344, 0.5941], ["C", "2i", 0.3953, 0.5168, 0.5297], ["H", "2i", 0.0961, 0.0878, 0.4411], ["H", "2i", 0.1712, 0.3852, 0.3251], ["H", "2i", 0.5153, 0.1874, 0.6011], ["N", "2i", 0.2308, 0.7179, 0.5187], ["F", "2i", -0.0036, 0.4903, 0.2028], ["F", "2i", 0.0402, 0.9646, 0.8645], ["F", "2i", 0.0635, 0.6325, 0.0598], ["F", "2i", 0.1247, 0.9006, 0.2721], ["F", "2i", 0.2672, 0.149, 0.987], ["F", "2i", 0.3066, -0.0038, 0.7163], ["F", "2i", 0.358, 0.5224, 0.9226], ["F", "2i", 0.4436, 0.4813, 0.7707], ["F", "2i", 0.4821, 0.0604, 0.8574]], "relaxed_in": "r²SCAN+rVV10", "starting_structure": "a measured one from the Crystallography Open Database"}, "values": {"band_gap_eV": 3.99, "gap_type": "indirect", "valence_top_at": "zone-boundary point k = (0.5, −0.5, 0)", "conduction_bottom_at": "zone-boundary point k = (0, 0.5, 0)", "least_direct_gap_eV": 4.17, "least_direct_gap_at": "zone-boundary point k = (0.5, 0, 0)", "band_gap_with_spin_orbit_eV": 3.99}, "ground_state": {"method": "r²SCAN+rVV10", "program": "dft", "energy_above_hull_meV_per_atom": 229, "band_gap_eV": 3.27, "magnetic_order": "none"}, "notes_on_the_results": {"notes": ["Spin–orbit coupling doesn't change the gap in r²SCAN on this structure, and so is taken not to change HSE06's.", "The remaining notes are on the crystal's structure and ground state.", "Its volume ends 6% smaller than in the measured structure from which it began. The calculation leaves out thermal and zero-point expansion."]}, "run_times": {"this_property": ["HSE06 single point with band energies (44 atoms, 16 k-points, bands at 5 k-points): 82 s on 16 vCPUs (Intel Xeon).", "r²SCAN single point, 2 runs (44 atoms): 19 s (24 k-points) and 41 s (98 k-points) on 16 vCPUs (Intel Xeon).", "r²SCAN single point with band energies, 2 runs (44 atoms, 24 k-points): 9 s (bands at 28 k-points) and 11 s (bands at 69 k-points) on 16 vCPUs (AMD EPYC).", "r²SCAN+SOC single point with band energies (44 atoms, 24 k-points, with a search for the band edges over many further k-points): 43 s on 16 vCPUs (Intel Xeon).", "Together these used 55 vCPU-minutes.", "Of these, the runs added for a study of the band edges with spin–orbit coupling (methods run: r²SCAN, r²SCAN+SOC) used 33 vCPU-minutes.", "A calculation may also rest on runs that weren't added for it."]}}